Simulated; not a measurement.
{"formula": "La2GaSi2", "space_group": "C2/m", "property": "optical response and colour of a metal", "method": {"name": "r²SCAN", "program": "dft", "known_error": "In our tests on 21 metals, its reflectance near 633 nm missed the measured one by 4 percentage points in the median, but by 19 to 28 in copper, TiN and AuAl₂, and in an earlier test by 38 in VN."}, "notes": ["The spectrum is that of independent particles, without local fields or spin–orbit coupling. The free electrons' damping isn't calculated, but taken as 0.1 eV. The transitions between bands are smeared by 0.1 eV, and their lifetimes, which would smooth peaks and dips, are left out.", "A reflectance is a flat surface's at normal incidence, and the colour is that of its mirror reflection in daylight. They and ε are means over polarisations. The film is free-standing and has that mean ε, and the sunlight is AM1.5G. The sphere is far smaller than the wavelength, and a value for a range is a mean over photon energy.", "r²SCAN misplaces the f levels of La, so the transitions from or to them are unreliable.", "The lowest plasmon is taken as the first energy at which ε₁ rises through zero with an ε₂ under 2, or under 5 if that zero is sharp. The strongest peak of energy loss can lie far higher. Over 8 eV ε₁ often grazes zero, so the plasmon can be many eV wide, and another zero could have counted. Its energy hasn't been tested against measurement."], "caution": "The crystal's structure or ground state is in some doubt; see the notes after the results.", "values": {"unscreened_plasma_energy_of_free_electrons_eV": 2.39, "least_unscreened_plasma_energy_over_polarisations_eV": 2.2, "polarisation_of_plasmon_and_onset": "in the direction in which the crystal conducts best", "lowest_plasmon_eV": 13.39, "interband_onset_eV": null, "reflectance_percent": {"450 nm": 47, "550 nm": 47, "633 nm": 50, "650 nm": 49}, "permittivity_at_633_nm": {"ε1": 4.3, "ε2": 19}, "interband_ε2": {"0.5 eV": 48, "0.75 eV": 36, "1 eV": 29, "1.25 eV": 24, "1.5 eV": 19, "2 eV": 19, "3 eV": 14, "5 eV": 8.6}, "colour_CIELAB": {"L*": 75, "a*": 2, "b*": 1, "C*": 2}, "sunlight_absorbed_by_an_opaque_piece_percent": 48, "daylight_through_a_10_nm_film_percent": 27, "width_of_hyperbolic_range_eV": 0.0, "absorption_of_a_small_sphere_in_water_um2_per_um3": {"400 to 700 nm": 15, "700 to 1350 nm": 5.9}, "mean_interband_ε2_from_800_to_2500_nm": 30}, "structure": {"cell": {"a": 11.329, "b": 4.227, "c": 10.85, "beta": 110.57}, "sites": [["La", "4i", 0.0886, 0, 0.4099], ["La", "4i", 0.2996, 0, 0.857], ["Ga", "4i", 0.4407, 0, 0.1923], ["Si", "4i", 0.0451, 0, 0.9183], ["Si", "4i", 0.3438, 0, 0.3582]], "relaxed_in": "r²SCAN", "starting_structure": "a calculated one from the Alexandria database"}, "ground_state": {"method": "r²SCAN", "program": "dft", "energy_above_hull_meV_per_atom": 36, "magnetic_order": "none"}, "notes_on_the_results": {"notes": ["The free electrons' plasma energy is 2.39 eV (2.6 at 34° from c, 2.4 along b and 2.2 at 55° from a). The plasmon is given for light polarised in the direction in which the crystal conducts best. That polarisation's ε₁ first rises through zero at 0.45 eV, but with an ε₂ of 53 that is too damped to count as a plasmon. The lowest zero that is sharp, or has little loss, is the plasmon at 13.39 eV.", "For light polarised in the direction in which the crystal conducts best, the ε₂ of the transitions between bands is already over 1 at 0.3 eV, the lowest energy that is looked at, so no onset is given. A clear window, in which it stays under 1 just above the plasmon, is looked for only where the plasmon lies under 5 eV.", "At 633 nm, depending on the polarisation, the reflectance runs from 47 to 53%, a contrast of 6 points.", "The absorption of a small sphere of it in water has no strong, clear peak between 0.5 and 5 eV, but rises to 59 μm² per μm³ by 5 eV. The sphere's plasmon needs ε₁ near −3.5 and a small ε₂.", "From 2.87 eV to 4.70 eV, ε₁ is negative for one polarisation and positive for another, and that is the widest of several such stretches. But to count as hyperbolic it has to be larger in size than ε₂ in both, and no such range is 0.05 eV wide. Within that stretch it comes nearest at 3.70 eV, where ε is −3.3 + 16i at 16° from c and 2.1 + 10i at 37° from a.", "The remaining notes are on the crystal's structure and ground state.", "The crystal's relaxation moved far from the starting structure."]}, "run_times": {"this_property": ["r²SCAN single point with independent-particle optics (10 atoms, 240 k-points, 120-point k-mesh for the optics, 160 bands, k·p interpolation between the k-points): 1.8 min on 4 vCPUs (Intel Xeon)."]}}